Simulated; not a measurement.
{"formula": "SiO2", "space_group": "P3_221", "property": "a dopant's or impurity's charge states, levels and formation energy", "of": {"defect": "Ge on Si's site"}, "series": ["Guests on Si's site in SiO2 (P3_221)", "Ge on Si's site in different crystals"], "results": {"r²SCAN": {"method": {"name": "r²SCAN supercell at one k-point, searched from several starting structures in PBEsol, corrected for its size, and set against HSE06's band edges, with the energies of the states that are stable or nearly so from a larger supercell of 162 atoms", "program": "VASP 6.6.1 for the supercells and the alignment of the band edges, and our DFT code for the host's permittivities, gap in HSE06 and competing phases, with our own scripts for the search, the relaxations and the size correction", "known_error": "As it's run here, against 16 measured levels of s and p elements on a site (12 in Si or Ge), this method was 0.09 eV off on average, or 7% of the gap (34% at worst), where guessing mid-gap is 31% off. That passed our mark. It gave no value for 2 more. The tests of the method as it's run here weren't blind: the calculation, and our rules for which values count, were refined after results on those cases had been seen, though nothing was fitted to them. Formation energies were checked only for 8 interstitial 3d metals in Si, and were 0.43 eV (16%) from measured ones on average, and mostly too low.", "formation_energies": "They are VASP's, all lowered by 0.20 eV, which is our DFT code's difference from it on single points at a charge of 0, each with its own elements. That is because VASP's PAW files here are lighter."}, "values": {"host_band_gap_in_HSE06_eV": 7.79, "stable_charges": [0, -2], "transition_levels": [{"charges": "0/-2", "above_valence_band_eV": 6.58, "below_conduction_band_eV": 1.21}], "formation_energy_with_fermi_level_at_valence_band_top_eV": {"0": 0.31, "-1": 7.25, "-2": 13.48}, "formation_energy_with_fermi_level_in_mid_gap_eV": 0.31, "growth_for_these_energies": {"favours_the_defect": "most", "chemical_potentials_from_elements_at_0_K_eV": {"Ge": -3.25, "Si": -6.86}, "in_equilibrium_with": ["solid GeO₂ from the Materials Project"]}, "capture_of_a_carrier": {"charge_before": -2, "captures": "hole", "zero_phonon_line_eV": 6.22, "relaxation_energy_eV": 2.4, "mean_phonon_energy_meV": 53, "huang_rhys_factor": null, "classical_barrier_to_nonradiative_capture_eV": 1.52, "emission_peak_if_radiative_eV": 3.82, "emission_width_at_300_K_eV": 0.95}}, "bader_charges": {"method": "Bader's partition of r²SCAN's density in our DFT code, on VASP's structures and spins, in units of e. They are usually much smaller than formal charges.", "by_the_cell's_charge": {"0": {"guest": 2.59, "atom_that_it_replaces": 3.37, "nearest_neighbours": [{"element": "O", "count": 4, "mean_charge": -1.49, "in_the_perfect_crystal": -1.68}]}, "−2": {"guest": 1.44, "atom_that_it_replaces": 3.37, "nearest_neighbours": [{"element": "O", "count": 3, "mean_charge": -1.55, "in_the_perfect_crystal": -1.68}]}}}, "second_code": {"method": "Our DFT code repeated the stable states in r²SCAN as single points on VASP's structures and spins, with its own PAW files and its own energies of the elements. It then searched each for a lower electronic state, with the spin free and the atoms held. The structures, the band edges, any change in a larger supercell and any hydrogen-like estimate are taken from the first calculation, so those aren't checked. For a localised carrier only the closed shell at its structure was repeated, since its energy is taken from that.", "levels_above_valence_band": {"(0/−2)": {"VASP_eV": 6.58, "dft_eV": 6.63, "difference_as_percent_of_the_gap": 0.5}}, "formation_energy_from_the_elements_in_mid_gap": {"VASP_eV": 4.11, "dft_eV": 3.92, "difference_as_percent": -4.8}, "search_by_charge": {"0": "It found no state more than 0.05 eV lower.", "−2": "It found no state more than 0.05 eV lower."}}, "g0w0": {"method": "Our DFT code ran G₀W₀ from r²SCAN, without spin–orbit coupling, on the host's own cell, with a k-mesh of 3×3×3, and on the defect's closed shells, with the supercell's 72 sites and one k-point. A closed shell's quasiparticle gives the level with the atoms held, and our own code corrects that for the cell's size, taking its charge as a point. VASP's energy of the relaxation that follows is added where an electron leaves, and subtracted where one arrives. A level that takes several electrons at once is the mean of its steps. These levels weren't converged in the cell's size or checked against measurements, and a d or f level can depend strongly on the functional from which G₀W₀ starts.", "host's_gap_eV": 9.7, "levels": {"(0/−2)": {"r²SCAN's_level_as_percent_of_HSE06's_gap": 84, "G₀W₀'s_level_above_its_valence_band_eV": 7.93, "as_percent_of_its_gap": 82, "steps": [{"from_charge": 0, "to_charge": -1, "G₀W₀'s_level_with_the_atoms_held_eV": 9.86, "r²SCAN's_relaxation_energy_in_the_first_supercell_eV": 1.24, "change_in_a_larger_supercell_eV": -0.04}, {"from_charge": -2, "to_charge": -1, "G₀W₀'s_level_with_the_atoms_held_eV": 4.9, "r²SCAN's_relaxation_energy_in_the_first_supercell_eV": 2.59, "change_in_a_larger_supercell_eV": -0.22}]}}}}, "HSE06": {"method": {"name": "HSE06 supercell at one k-point, with the atoms relaxed from where r²SCAN left them after a search in PBEsol, and corrected for its size, with r²SCAN's changes of energy in a larger supercell of 162 atoms", "program": "Our DFT code, after the semilocal runs in VASP 6.6.1, with our own scripts for the search, the relaxations and the size correction", "known_error": "As it's run here, against 18 measured levels of s and p elements on a site (13 in Si or Ge), this method was 0.08 eV off on average, or 9% of the gap (36% at worst), and mostly too high, where guessing mid-gap is 32% off. That passed our mark. The tests of the method as it's run here weren't blind: the calculation, and our rules for which values count, were refined after results on those cases had been seen, though nothing was fitted to them."}, "values": {"stable_charges": null, "transition_levels": null}}, "DD-RSH-CAM": {"method": {"name": "DD-RSH-CAM supercell at one k-point, with the atoms relaxed from where r²SCAN left them after a search in PBEsol, and corrected for its size, with r²SCAN's changes of energy in a larger supercell of 162 atoms", "program": "Our DFT code, after the semilocal runs in VASP 6.6.1, with our own scripts for the search, the relaxations and the size correction", "known_error": "As it's run here, against 16 measured levels of s and p elements on a site (13 in Si or Ge), this method was 0.10 eV off on average, or 10% of the gap (42% at worst), and mostly too high, where guessing mid-gap is 31% off. That passed our mark. It gave no value for 2 more. The tests of the method as it's run here weren't blind: the calculation, and our rules for which values count, were refined after results on those cases had been seen, though nothing was fitted to them."}, "values": {"host_band_gap_eV": 10.96, "stable_charges": null, "transition_levels": [{"charges": "+1/0", "above_valence_band_eV": null, "below_conduction_band_eV": null}, {"charges": "0/-2", "above_valence_band_eV": 9.11, "below_conduction_band_eV": 1.85}]}}}, "agreement": "This defect has no settled list of stable charges in HSE06 or DD-RSH-CAM, so the functionals aren't compared on those, or on whether it has donor or acceptor levels. The one level that can be compared is (0/−2): r²SCAN and DD-RSH-CAM put it 84% and 83% of the way up their gaps, and differ by 1% of the gap. Levels that aren't settled in HSE06 and DD-RSH-CAM are left out of this comparison, and may differ more. These results aren't independent: the hybrids start from r²SCAN's structures and spins, or from each other's, and try no other charge, and r²SCAN takes HSE06's band edges.", "formation_energy_from_the_elements_in_mid_gap": {"about": "The guest comes from its element at 0 K, and any atom that it replaces returns to its own, so no compound limits their chemical potentials. The Fermi level is in the middle of HSE06's gap, and each method has its own lowest charge there. The elements have r²SCAN's structures and magnetic orders in each method, but for weak moments and moves worth under 0.05 eV, and any change that r²SCAN found in a larger supercell is added in each. Unless it's noted otherwise, the r²SCAN and rev-vdW-DF2 values are VASP's, shifted by our DFT code's difference from it on single points in r²SCAN. The HSE06 value comes from the same code and supercells as its levels, with no dispersion forces. The rev-vdW-DF2 value comes from single points in VASP on r²SCAN's structures and spins, at each charge within 0.5 eV of the lowest in r²SCAN. HSE06's and rev-vdW-DF2's formation energies haven't been checked against measurements.", "r²SCAN": {"program": "VASP, shifted towards our DFT code", "charge": 0, "energy_eV": 3.92}, "HSE06": {"no_value": "It isn't settled in this method."}, "rev-vdW-DF2": {"program": "VASP, shifted towards our DFT code", "charge": 0, "energy_eV": 3.79}, "agreement": {"on_the_sign": "they agree", "spread_eV": 0.13, "spread_as_percent_of_the_mean_size": 3}}, "explaining_quantities": {"about": "These are for the first supercell, and the charges that came out stable, except those whose energy is only an estimate. Each functional relaxes from the last one's structure, and stops once it's predicted to gain under 8 meV more (16 in r²SCAN, after its first step), so distances may be a few hundredths of an Å off its own minimum, or still the last one's. One k-point can split bonds that should be equal, by as much as 6% for a soft centre in a narrow gap, and so a splitting of that size doesn't show a real distortion. A guest's move off its site may be false too. Orbitals are Kohn–Sham ones at the supercell's one k-point, which misses the band edges, and count from that functional's own valence-band top with no correction for the cell's charge, so they aren't transition levels. The nearest atoms needn't all be bonded.", "host_band_edges_on_r²SCAN's_structure_with_the_mean_potentials_aligned": {"r²SCAN": {"valence_band_top_eV": 0.0, "conduction_band_bottom_eV": 6.6}, "HSE06": {"valence_band_top_eV": -0.89, "conduction_band_bottom_eV": 6.9}}, "host_static_permittivity_in_r²SCAN_principal_values": [4.4, 4.4, 4.6], "r²SCAN": {"moments_and_shares": "within VASP's atomic spheres", "nearest_atoms_of_the_replaced_atom_Å": {"O": [1.61, 1.61, 1.62, 1.62]}, "by_charge": {"+1": {"is_settled": false, "nearest_atoms_Å": {"O": [1.71, 1.72, 1.73, 1.89]}, "guest_off_its_site_Å": 0.2, "largest_move_of_a_host_atom_Å": 0.23, "percent_of_the_trapped_carrier_on_the_guest": 1}, "0": {"no_atom_moved_in_this_functional": true, "nearest_atoms_Å": {"O": [1.74, 1.74, 1.75, 1.75]}, "guest_off_its_site_Å": 0.04, "largest_move_of_a_host_atom_Å": 0.21, "the_cell's_moment_μB": 0, "highest_filled_orbital": {"eV": -0.06, "percent_on_the_guest": 0}, "lowest_empty_orbital": {"eV": 6.58, "percent_on_the_guest": 27}}, "-2": {"nearest_atoms_Å": {"O": [1.83, 1.87, 1.89, 2.67]}, "guest_off_its_site_Å": 0.48, "largest_move_of_a_host_atom_Å": 1.59, "the_cell's_moment_μB": 0, "highest_filled_orbital": {"eV": 2.89, "percent_on_the_guest": 42}, "lowest_empty_orbital": {"eV": 7.26, "percent_on_the_guest": 2}}}}, "HSE06": {"moments_and_shares": "Hirshfeld's and Voronoi's, in our DFT code", "nearest_atoms_of_the_replaced_atom_Å": {"O": [1.61, 1.61, 1.61, 1.61]}, "by_charge": {"0": {"is_settled": false, "nearest_atoms_Å": {"O": [1.72, 1.72, 1.72, 1.72]}, "guest_off_its_site_Å": 0.04, "largest_move_of_a_host_atom_Å": 0.19, "the_cell's_moment_μB": 0, "highest_filled_orbital": {"eV": -0.06, "percent_on_the_guest": 0}, "lowest_empty_orbital": {"eV": 8.05, "percent_on_the_guest": 10}}, "-2": {"is_settled": false, "nearest_atoms_Å": {"O": [1.81, 1.85, 1.87, 2.68]}, "guest_off_its_site_Å": 0.48, "largest_move_of_a_host_atom_Å": 1.6, "the_cell's_moment_μB": 0, "highest_filled_orbital": {"eV": 3.28, "percent_on_the_guest": 44}, "lowest_empty_orbital": {"eV": 8.46, "percent_on_the_guest": 1}}}}, "DD-RSH-CAM": {"moments_and_shares": "Hirshfeld's and Voronoi's, in our DFT code", "nearest_atoms_of_the_replaced_atom_Å": {"O": [1.59, 1.59, 1.59, 1.59]}, "by_charge": {"+1": {"is_settled": false, "nearest_atoms_Å": {"O": [1.67, 1.67, 1.68, 1.9]}, "guest_off_its_site_Å": 0.23, "largest_move_of_a_host_atom_Å": 0.21, "the_cell's_moment_μB": 1, "moment_on_the_guest_μB": 0.02, "highest_filled_orbital": {"eV": -0.1, "percent_on_the_guest": 0}, "lowest_empty_orbital": {"eV": 5.22, "percent_on_the_guest": 2}}, "0": {"is_settled": false, "nearest_atoms_Å": {"O": [1.7, 1.7, 1.7, 1.7]}, "guest_off_its_site_Å": 0.05, "largest_move_of_a_host_atom_Å": 0.19, "the_cell's_moment_μB": 0, "highest_filled_orbital": {"eV": -0.06, "percent_on_the_guest": 0}, "lowest_empty_orbital": {"eV": 11.31, "percent_on_the_guest": 5}}, "-2": {"is_settled": false, "nearest_atoms_Å": {"O": [1.78, 1.83, 1.84, 2.73]}, "guest_off_its_site_Å": 0.47, "largest_move_of_a_host_atom_Å": 1.72, "the_cell's_moment_μB": 0, "highest_filled_orbital": {"eV": 4.29, "percent_on_the_guest": 50}, "lowest_empty_orbital": {"eV": 11.64, "percent_on_the_guest": 1}}}}}, "structure": {"host": {"relaxed_in": "r²SCAN", "relaxed_by": "our DFT code", "cell": {"a": 4.92, "c": 5.416}, "sites": [["Si", "3a", 0.4689, 0, "2/3"], ["O", "6c", 0.1439, 0.7308, 0.5489]], "starting_structure": "a measured one from the Crystallography Open Database"}, "defect_in_r²SCAN": {"supercell_vectors_Å": [[-4.92, -8.521, 0.0], [-9.839, 0.0, 0.0], [0.0, 0.0, -10.832]], "the_16_nearest_atoms_from_the_guest_by_charge_Å": {"+1, not settled": [["O", -0.94, -1.2, -0.77], ["O", -0.92, 1.37, 0.46], ["O", 1.21, -0.47, 1.13], ["O", 1.12, 0.62, -1.39], ["Si", 1.68, -1.94, 1.72], ["Si", -0.87, 2.43, 1.72], ["Si", -0.87, -2.3, -1.98], ["O", -1.79, -1.71, 2.27], ["Si", 1.68, 2.13, -1.97], ["O", 1.67, -2.97, 0.47], ["O", 0.63, 2.54, 2.28], ["O", 0.62, -2.46, -2.55], ["O", 1.69, 3.1, -0.7], ["O", -1.85, 1.81, -2.53], ["O", 0.65, -2.43, 2.86], ["O", -1.82, 1.86, 2.89]], "0": [["O", -1.02, -1.29, -0.57], ["O", -1.04, 1.28, 0.58], ["O", 1.03, -0.52, 1.32], ["O", 1.01, 0.53, -1.33], ["Si", 1.53, -1.97, 1.84], ["Si", 1.51, 1.99, -1.84], ["Si", -0.98, 2.34, 1.81], ["Si", -0.99, -2.33, -1.82], ["O", 1.54, 3.03, -0.61], ["O", 1.55, -3.03, 0.61], ["O", 0.51, 2.5, 2.4], ["O", 0.49, -2.51, -2.43], ["O", -1.92, -1.78, 2.4], ["O", -1.94, 1.8, -2.41], ["O", 0.54, -2.51, 3.0], ["O", 0.51, 2.53, -3.0]], "-2": [["O", 1.36, -0.78, 0.93], ["O", -0.8, -1.46, -0.84], ["O", 1.05, 0.39, -1.52], ["O", -1.18, 2.37, -0.32], ["Si", -0.85, 2.34, 1.28], ["O", 0.66, 2.39, 1.93], ["Si", 1.62, 1.73, -2.13], ["Si", 1.83, -2.23, 1.38], ["Si", -0.76, -2.39, -2.12], ["O", -1.66, -1.98, 2.05], ["O", -1.74, 1.52, 2.42], ["O", 1.82, 2.89, -1.01], ["O", 1.88, -3.24, 0.14], ["O", -1.89, 1.59, -2.89], ["O", -3.68, -0.8, 0.81], ["O", 0.82, -2.8, 2.56]]}}}, "notes": {"on all the methods": ["Charges from +2 to −2 were calculated, in a supercell of 72 atoms whose images lie 9.8 Å apart. There, at one mean-value k-point, away from Γ, VASP relaxed 53 defect structures with PBEsol, and then, with r²SCAN, the best at each charge that the defect held. A relaxation stops, often at its first step in the second functional, once it is predicted to gain under 4 meV more in the first or 8 meV in the second (16 after its first step), and that gain is counted. One that runs out of steps may have up to 50 meV left. The size correction (after Kumagai and Oba) uses a static permittivity of 4.4 to 4.6 by axis. Of the structures in PBEsol, 28 began from random distortions, at charges of 0, −1 and −2. Where PBEsol left other forms near the best there, the lowest few were relaxed in r²SCAN too. Last, three in PBEsol began from the best structure of a nearby charge. That stage found no clearly lower state that is counted. Since the first supercell's size can decide between close structures, two more of them, at a charge of −2, were relaxed in r²SCAN in a larger one too. For the charge −2 such a structure lies 0.49 eV (6% of HSE06's gap) below the earlier choice there, and 0.08 eV above it in the first supercell. It takes that one's place in both cells. A structure that was replaced didn't go on to the hybrids, in which it could be the lower.", "An electron that might trap itself beside it wasn't sought.", "Every value leaves out spin–orbit coupling, which in r²SCAN hardly changes the host's gap.", "The host was relaxed with its symmetry kept. On a coarser k-mesh that both codes took, VASP's gap with the supercell's PAW files differs from our DFT code's in HSE06 by −0.005 eV (−0.1%), and in DD-RSH-CAM by −0.001 eV (+0.0%).", "DD-RSH-CAM's share of exact exchange comes from the electronic permittivity in r²SCAN, and wasn't made self-consistent. Fitted to the screening in the random-phase approximation on r²SCAN's bands, its inverse range is 1.42 Å⁻¹.", "The search can still miss a lower structure. In 91 settled defects of a random sample, twelve further random starting structures at each charge that they held lowered the least energy at some Fermi level by over 0.1 eV in 11, in r²SCAN's first supercell. The median of those falls was 0.4 eV (17% of the gap), and the largest 1.9 eV. Counting unstable charges too, 27 of 424 states fell by over 0.1 eV. This record's values include no such further random structures.", "To scale any error here, 0.1 eV is 1.3% of this crystal's gap in HSE06. The tests and other runs of ours that the methods' notes cite mostly used earlier builds of the programs."], "on r²SCAN": ["Aligned by the mean electrostatic potential, HSE06's valence-band top lies 0.89 eV below r²SCAN's, and its conduction-band bottom 0.30 eV above r²SCAN's, whose gap is 6.60 eV with the supercell's settings. Unless it is said below, a deep level stays put while those edges move, so its depth changes by that edge's shift.", "With r²SCAN, VASP also relaxed the states that are stable or nearly so in a larger supercell, of 162 atoms whose images lie 13.8 Å apart, and corrected them likewise. That changed their energies by 0.00 eV at +1 with the hole trapped, −0.01 eV at 0, −0.04 eV at −1 and −0.27 eV at −2. The results include those changes, while the structures are the first cell's. Any other charge takes the change of the nearest one that was repeated without a trapped carrier, or of that one's earlier structure where the larger cell chose another. Counting from the valence-band top, and with the structures that the larger cell chose, the first cell alone gave (+1/0) at 0.75 eV; (0/−2) at 6.71 eV. Not all of that is settled. A still larger cell might move (0/−2) by up to as much again, either way.", "The level (0/−2) takes more than one electron at once (negative U), and there the charge −1 lies 0.36 eV higher.", "At a charge of 0, it has 4 O at 1.75 Å, where Si had 4 O at 1.61 Å. At a charge of −2, it has 3 O at 1.83 to 1.89 Å, where Si had 4 O at 1.61 Å (of which 1 O is now 2.67 Å away), and lies 0.5 Å off the site, and one O atom has moved 1.6 Å away from the defect's site. At a charge of +1 the defect has the localised hole. 78% of its orbital is on one O, with 9% on another O nearby. The first O's bond to Si, of 1.62 Å, lengthens by 0.10 Å, and its bond to Ge, of 1.75 Å, lengthens by 0.14 Å.", "At a charge of −2 the defect can capture a hole from the valence-band top, which frees 6.22 eV. The atoms then move, by 9.9 amu^½ Å in mass-weighted distance, and give 2.40 eV to phonons, so the emission peaks at 3.82 eV. That relaxation includes its change of −0.19 eV from the first supercell to the larger one in r²SCAN, since that cell changed the two charges' energies unequally. Of the first supercell's 2.59 eV, 0.27 eV is the correction for the cell's size, mostly for the ions' polarisation beyond it. The motion and its forces are only those within the cell. By the forces that set off that motion, the phonons' mean energy is 53 meV. That makes the band 0.84 eV wide at half its height in the cold, and 0.95 eV at 300 K. The two states' parabolas cross 1.5 eV up, which is the classical barrier to capture without light. Any error in HSE06's gap passes into these energies. This capture is at the level (−1/−2), 6.22 eV above the valence-band top and 1.57 eV below the conduction-band bottom. That isn't among the levels above, since the state at a charge of −1 misses being stable by 0.36 eV where it comes nearest. In that state, with one unpaired electron and 87% of the atoms' spin on one Ge and two O, it has 4 O at 1.82 to 1.94 Å, where Si had 4 O at 1.61 Å, and lies 0.3 Å off the site. Stiff modes rule the phonons' mean energy, and far softer ones the atoms' motion, so that Huang–Rhys factor can't be trusted. The hole is taken from its band's edge, though by this method it first traps itself in this crystal, by 0.68 eV, which would lower the zero-phonon line by as much. In our tests of an earlier version of this method in GaN, emission peaks were 0.15 to 0.9 eV too low, or 4 to 26% of its gap.", "A hole traps itself beside it by 0.74 eV, and in the perfect crystal by 0.68 eV, so the defect hardly binds it, and the energy and levels at a charge of +1 aren't counted.", "These numbers aren't settled, and are only for information. With the Fermi level at the valence-band top, the formation energy came out at −0.43 eV at a charge of +1. A localised carrier's energy is from an orbital of the distorted cell without it, and moves with its band edge from r²SCAN to HSE06. Counted from the valence-band top, the runs put the level (+1/0) at 0.74 eV.", "O₂ is taken as no richer than at 1000 K and 1 bar, and all else is at 0 K. With the Fermi level less than 1.05 eV below the conduction-band bottom its energy is below zero, so it would form until it had pushed the Fermi level back.", "The size correction reaches 1.5 eV in the first supercell, so the energy at a charge of −2 is less sure. HSE06 often makes so wide a gap too narrow, by a few tenths of an eV or, in the widest, by over 2 eV, so levels may lie further from one edge or both than is given, and one just inside the true gap may be missed. The edges' error also passes into the formation energies of charged states, and of those with a shallow or localised carrier.", "The chemical potentials rest on energies at 0 K in r²SCAN, by our DFT code, of the elements, the host and any competing phases, each relaxed within its symmetry and searched for lower magnetic states in small cells. Those phases were picked from lists of known and predicted crystals by earlier calculations and learned potentials' estimates, so one may have been missed. Unmeasured cells that seem to be only the host with a little of the guest weren't counted.", "The formation energy depends only on the difference between the two chemical potentials, and other pairs may give the same.", "Only the nearest neighbours are listed, so longer bonds may be left out."], "on HSE06": ["Our DFT code then relaxed the perfect cell and four of the defect's structures in HSE06, on the same lattice. The perfect cell's atoms moved by up to 0.02 Å, which gained 0.04 eV, and the defect's structures were given the same moves beforehand. The valence-band top and the gap of 7.82 eV are HSE06's by our DFT code for the crystal's own cell, whose atoms were relaxed likewise, but on a k-mesh and with its symmetry kept. That widened the gap by 0.03 eV.", "At each structure's end our DFT code searched for a lower electronic state, with the net spin free. The atoms were held in that search, so it can miss a state that is lower only once they have moved. For the states that count it found none more than 0.03 eV lower.", "With r²SCAN, VASP also relaxed the states that are stable or nearly so in a larger supercell, of 162 atoms whose images lie 13.8 Å apart, and corrected them likewise. That changed their energies by 0.00 eV at +1, −0.01 eV at 0, −0.04 eV at −1 and −0.27 eV at −2. HSE06 wasn't run in that cell, and its energies at those charges are given the same changes. A still larger cell might move a level by up to as much again, either way. Any other charge takes the change of the nearest one that was repeated without a trapped carrier, or of that one's earlier structure where the larger cell chose another. Where its own hole is spread and not trapped, that state takes the change of the one without it.", "Its levels in HSE06 aren't settled, since the study in r²SCAN, with self-interaction taken out, traps a hole on it, and the hybrid binds it less than that study does, and by under 0.6 eV if at all, starting from a structure from that study.", "Counting from the valence-band top, the study from r²SCAN's energies, in HSE06's gap of 7.79 eV on r²SCAN's structure, has (+1/0) at 0.74 eV; (0/−2) at 6.58 eV. That study's energy at a charge of +1 isn't plain r²SCAN's, whose self-interaction tends to spread a carrier. The trapped hole's energy is taken from its orbital, as calculated in the same structure without that carrier. Not all of that study's levels are settled.", "These further numbers aren't settled. By HSE06's own states, at +1, 0, −1 and −2, (+1/0) lies 0.38 eV inside the valence band, and (0/−2) lies 1.17 eV below the conduction-band bottom."], "on DD-RSH-CAM": ["Our DFT code then relaxed the perfect cell and four of the defect's structures in DD-RSH-CAM, on the same lattice. The perfect cell's atoms moved by up to 0.10 Å, which gained 1.10 eV, and the defect's structures were given the same moves beforehand. The valence-band top and the gap of 10.96 eV are DD-RSH-CAM's by our DFT code for the crystal's own cell, whose atoms were relaxed likewise, but on a k-mesh and with its symmetry kept. That widened the gap by 0.13 eV. DD-RSH-CAM's share of exact exchange falls from 100% at short range to 42% at long range, which is the inverse of the crystal's electronic permittivity, and is half way between at 0.3 Å.", "The study in r²SCAN has these doubts. A hole traps itself beside it by 0.74 eV, and in the perfect crystal by 0.68 eV, so the defect hardly binds it, and the energy and levels at a charge of +1 aren't counted. The hybrid started only from its structures, so a level beside a charge of +1 isn't settled here either.", "At each structure's end our DFT code searched for a lower electronic state, with the net spin free. The atoms were held in that search, so it can miss a state that is lower only once they have moved. For the states that count it found none more than 0.03 eV lower.", "With r²SCAN, VASP also relaxed the states that are stable or nearly so in a larger supercell, of 162 atoms whose images lie 13.8 Å apart, and corrected them likewise. That changed their energies by 0.00 eV at +1, −0.01 eV at 0, −0.04 eV at −1 and −0.27 eV at −2. DD-RSH-CAM wasn't run in that cell, and its energies at those charges are given the same changes. A still larger cell might move a level by up to as much again, either way. Any other charge takes the change of the nearest one that was repeated without a trapped carrier, or of that one's earlier structure where the larger cell chose another. Where its own hole is spread and not trapped, that state takes the change of the one without it.", "As the Fermi level rises through the gap, the defect's charge seems to go from +1 to 0, then −2. (+1/0) isn't settled, and came out 1.65 eV above the valence-band top and 9.31 eV below the conduction-band bottom. (0/−2) lies 9.11 eV above the valence-band top and 1.85 eV below the conduction-band bottom. It takes more than one electron at once (negative U), and there the charge −1 lies 0.56 eV higher.", "Counting from the valence-band top, the study from r²SCAN's energies, in HSE06's gap of 7.8 eV, has (+1/0) at 0.74 eV; (0/−2) at 6.58 eV. That puts (+1/0) 7.05 eV and (0/−2) 1.21 eV below HSE06's conduction-band bottom. That study's energy at a charge of +1 isn't plain r²SCAN's, whose self-interaction tends to spread a carrier. The trapped hole's energy is taken from its orbital, as calculated in the same structure without that carrier. Not all of that study's levels are settled.", "At a charge of 0, it has 4 O at 1.70 Å, where Si had 4 O at 1.59 Å. At a charge of +1, with one unpaired electron and 88% of the atoms' spin on one O, it has 4 O at 1.67 to 1.90 Å, where Si had 4 O at 1.59 Å. At a charge of −2, it has 3 O at 1.78 to 1.84 Å, where Si had 4 O at 1.59 Å (of which 1 O is now 2.73 Å away), and lies 0.5 Å off the site, and one O atom has moved 1.7 Å away from the defect's site.", "The defect's own relaxation in DD-RSH-CAM gained 0.08 eV at +1, 0.03 eV at 0, 0.08 eV at −1 and 0.28 eV at −2. With self-interaction taken out, the study in r²SCAN traps a hole 0.74 eV from the valence-band top, at a charge of +1. Methods can differ by half an eV or more on such a carrier, even on one structure.", "The following capture's numbers are only for information, and aren't settled, since its level isn't. At a charge of +1 the defect can capture an electron from the conduction-band bottom, which frees 9.31 eV. The atoms then move, by 2.2 amu^½ Å in mass-weighted distance, and give 1.97 eV to phonons, so the emission peaks at 7.34 eV. Of that relaxation, 0.39 eV is the correction for the cell's size, mostly for the ions' polarisation beyond it. The motion and its forces are only those within the cell. By the forces that set off that motion, the phonons' mean energy is 81 meV, and so the Huang–Rhys factor is 24. That makes the band 0.94 eV wide at half its height in the cold, and 0.98 eV at 300 K. The two states' parabolas cross 6.8 eV up, which is the classical barrier to capture without light. Any error in DD-RSH-CAM's gap passes into these energies.", "In our tests on oxides of Zn, Cd or main-group metals, DD-RSH-CAM's gap was usually wider than the measured one, in nine of them by 0.7 eV on average. So this gap may be too wide, and levels may lie nearer one edge or both than is given.", "The search can miss holes that are trapped on separate anions, and the hybrid was given a further start for them only where its notes say so, on one choice of atoms. So a state with several holes may lie lower than any here, by some tenths of an eV or more, which would move or add levels on the valence band's side.", "Only the nearest neighbours are listed, so longer bonds may be left out."]}, "run_times": ["HSE06 single point, with a search for lower states, in our DFT code (72 atoms): 142 s on 8 vCPUs (AMD EPYC).", "HSE06 relaxation, with a search for lower states, in our DFT code, 4 runs (72 atoms): 133 to 494 s each on 8 vCPUs (AMD EPYC, Intel Xeon).", "HSE06 band edges of the host in our DFT code (9 atoms): 10 s on 16 vCPUs (AMD EPYC).", "HSE06 relaxation of the host's own cell in our DFT code (9 atoms): 19 s on 8 vCPUs (AMD EPYC).", "HSE06 band edges of the host in our DFT code (9 atoms): 29 s on 8 vCPUs (Intel Xeon).", "HSE06 relaxation, with a search for lower states, in our DFT code (72 atoms): 16 s on one H200.", "DD-RSH-CAM single point, with a search for lower states, in our DFT code, 2 runs (72 atoms): 212 to 404 s each on 8 vCPUs (AMD EPYC, Intel Xeon).", "DD-RSH-CAM relaxation, with a search for lower states, in our DFT code, 5 runs (72 atoms): 233 to 1,247 s each on 8 vCPUs (AMD EPYC, Intel Xeon).", "DD-RSH-CAM band edges of the host in our DFT code (9 atoms): 22 s on 16 vCPUs (AMD EPYC).", "DD-RSH-CAM relaxation of the host's own cell in our DFT code (9 atoms): 56 s on 8 vCPUs (AMD EPYC).", "DD-RSH-CAM band edges of the host in our DFT code (9 atoms): 30 s on 8 vCPUs (AMD EPYC).", "r²SCAN single point, with a search for lower states, in our DFT code, 4 runs (72 atoms): 26 to 98 s each on 8 vCPUs (AMD EPYC, Intel Xeon).", "r²SCAN single point of a reference in our DFT code, 2 runs (2 atoms): 3 to 4 s each on 8 vCPUs (AMD EPYC).", "G₀W₀ of the host in our DFT code (9 atoms): 6 s on 16 vCPUs (AMD EPYC).", "G₀W₀ of a doped supercell in our DFT code, 2 runs (72 atoms): 129 to 138 s each on 16 vCPUs (AMD EPYC, Intel Xeon)."]}